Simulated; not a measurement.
{"formula": "Fe3B", "space_group": "Pnma", "property": "electric field gradients and quadrupole couplings", "method": {"name": "r²SCAN", "program": "dft", "known_error": "In our tests on 74 crystals, none a known magnet or with a U, 83 quadrupole couplings lay typically 10% from the measured ones, but small ones can be far off, and in four salts with nearly degenerate d orbitals Fe's Mössbauer splittings were mostly 1.6 to 3 times too large."}, "notes": ["The gradients are for atoms at rest. Vzz is the tensor's principal value of largest size. A coupling is the size of eQVzz/h, for the isotope's tabulated quadrupole moment Q (Stone, IAEA, INDC(NDS)-0833, 2021). A site's number counts its element's sites in the structure's order.", "The gradients are those of the magnetic state, whose order, uneven filling of the orbitals or slight distortion can give a site a gradient or an asymmetry that the structure's symmetry forbids. Where it makes a site's atoms differ, the largest is given. An NQR line leaves out the hyperfine field of that order, which would split it.", "The remaining notes are on the crystal's structure and ground state.", "r²SCAN puts the magnetic metals Cr, Fe and Co too low in energy beside many of their compounds, so one that has been made can seem unstable, most of all where that element is among its competing phases.", "r²SCAN can give a metal moments that are too large, or that the real one lacks, and can choose the wrong order."], "caution": "Some of these results are doubtful; see the notes after them.", "values": {"sites": {"Fe1": {"Vzz_1e21_V_per_m2": 1.88, "asymmetry": 0.32}, "Fe2": {"Vzz_1e21_V_per_m2": -1.7, "asymmetry": 0.66}, "B": {"Vzz_1e21_V_per_m2": 0.41, "asymmetry": 0.54, "Vzz_axis": "at 69° to its shortest bond (to Fe)", "isotope": "11B", "quadrupole_coupling_size_MHz": 0.399, "highest_NQR_line_MHz": 0.209}}}, "structure": {"cell": {"a": 5.491, "b": 6.702, "c": 4.322}, "sites": [["Fe", "4c", 0.0195, 0.25, 0.1087], ["Fe", "8d", 0.176, 0.0552, 0.6459], ["B", "4c", 0.386, 0.25, 0.9209]], "relaxed_in": "r²SCAN", "starting_structure": "a calculated one from the Materials Project"}, "ground_state": {"method": "r²SCAN", "program": "dft", "energy_above_hull_meV_per_atom": 21, "magnetic_order": "ferromagnetic"}, "notes_on_the_results": {"notes": ["By Löwdin's projections, B's p orbital along the axis of Vzz holds 0.99 electrons, and the two across it 1.02 each on average. These counts move charge from anions to cations, so they compare only between sites with like neighbours, and to about 0.03 electron. So small an imbalance says little about the gradient.", "At Fe1 and Fe2, a coarser mesh of k-points may change the gradient by up to a quarter, or by 0.04 × 10²¹ V/m² where it is small."]}, "run_times": {"this_property": ["r²SCAN single point with electric field gradients, 2 runs (16 atoms, spin-polarised): 52 s (560 k-points) and 98 s (1,188 k-points) on 16 vCPUs (AMD EPYC).", "r²SCAN single point (16 atoms, 560 k-points, spin-polarised): 84 s on 16 vCPUs (AMD EPYC).", "Together these used 62 vCPU-minutes."]}}